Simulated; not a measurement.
{"formula": "AlSb", "space_group": "F-43m", "property": "point defect", "of": {"defect": "C on Sb's site"}, "method": {"name": "HSE06 supercell at one k-point, with the atoms relaxed from where r²SCAN+rVV10 left them after a search in PBEsol, and corrected for its size, with r²SCAN+rVV10's changes of energy in a larger supercell of 128 atoms", "program": "VASP 6.6.1, with our DFT code for the band gap and the permittivities, and pydefect 0.10.1 for the correction", "known_error": "Only two deep acceptors' levels were checked, which were 0.06 and 0.13 eV deeper than measured; those tests had no larger supercell and no relaxation in the hybrid."}, "notes": ["Charges from +1 to −1 were calculated, in a supercell of 54 atoms whose images lie 13.1 Å apart. There, at one mean-value k-point, away from Γ, VASP relaxed seven defect structures with PBEsol, and then, with r²SCAN+rVV10, the best at each charge that the defect held. A relaxation stops, often at its first step in the second functional, once it is predicted to gain under 4 meV more in the first or 8 meV in the second, and that gain is counted. One that runs out of steps may have up to 50 meV left. The size correction (after Kumagai and Oba) uses a static permittivity of 11.4.", "Only the nearest neighbours are listed, so longer bonds may be left out.", "A shallow level's depth isn't the hybrid's own, since the model takes its mass and permittivity from the study in r²SCAN.", "The remaining notes are on the crystal's structure and ground state.", "The gap in r²SCAN+rVV10 is typically 20 to 30% too narrow, by our tests.", "With spin–orbit coupling a gap in r²SCAN+rVV10 is usually too narrow, so it needn't be nearer the real one than the gap without."], "caution": "Some of these results are doubtful; see the notes after them.", "structure": {"cell": {"a": 6.158}, "sites": [["Al", "4a", 0, 0, 0], ["Sb", "4c", 0.25, 0.25, 0.25]], "relaxed_in": "r²SCAN+rVV10", "starting_structure": "a measured one from the Crystallography Open Database"}, "values": {"host_band_gap_eV": 1.76, "stable_charges": [0, -1], "transition_levels": [{"charges": "0/-1", "above_valence_band_eV": 0.06, "below_conduction_band_eV": 1.71, "kind": "shallow acceptor"}]}, "ground_state": {"method": "r²SCAN+rVV10", "program": "our DFT code", "energy_above_hull_meV_per_atom": 0, "magnetic_order": "none"}, "notes_on_the_results": {"notes": ["VASP then relaxed the perfect cell and three of the defect's structures in HSE06, on the same lattice but without dispersion forces. The perfect cell's atoms hardly moved. The valence-band top is the perfect cell's highest level, moved by r²SCAN's step from its k-point to the true top, and the gap of 1.8 eV is HSE06's by our DFT code. These values leave out spin–orbit coupling, which narrows the ground state's gap by 0.21 eV.", "With r²SCAN+rVV10, VASP also relaxed the states that are stable or nearly so in a larger supercell, of 128 atoms whose images lie 17.4 Å apart, and corrected them likewise. That changed their energies by −0.33 eV at −1. HSE06 wasn't run in that cell, and its energies at those charges are given the same changes.", "As the Fermi level rises through the gap, the defect's charge goes from 0 to −1. (0/−1) is shallow: no deeper state of its hole was found, and a hydrogen-like model with a calculated band mass of 0.53 free-electron masses binds it by roughly 0.055 eV. No positive state was found to be stable in the gap.", "Counting from the valence-band top, the study from r²SCAN+rVV10's energies, in the same gap, has (0/−1) shallow, about 0.055 eV from the valence-band top by a hydrogen-like model.", "At a charge of −1, it has 4 Al at 2.07 Å, where Sb had 4 Al at 2.67 Å.", "In HSE06 some of the charge is in a band at a charge of 0, so that state is left out.", "The defect's own relaxation in HSE06 gained 0.02 eV at +1 and 0.01 eV at −1.", "These further numbers aren't settled. A state at a charge of 0 isn't counted, since some of the charge is in a band. If it is counted, then by HSE06's own states, at +1, 0 and −1, (0/−1) lies 0.11 eV inside the valence band. The energy of so spread a hole depends on the cell. At its one k-point, the perfect crystal's highest filled level lies 0.09 eV below the valence-band top, and the hole gains up to 0.08 eV by exchange with itself."]}, "run_times": {"this_property": ["Our DFT code, r²SCAN single point, 2 runs (2 atoms): 2 s (6×6×6 k-mesh) and 2 s (9×9×9 k-mesh) on 4 vCPUs (AMD EPYC).", "Our DFT code, r²SCAN single point with band energies, 3 runs (2 atoms): from 2 s (6×6×6 k-mesh, bands at 46 k-points) to 3 s (6×6×6 k-mesh, bands at 19 k-points) on 4 vCPUs (AMD EPYC), summing to 7 s.", "Our DFT code, HSE06 single point with band energies (2 atoms, 6×6×6 k-mesh, bands at 3 k-points): 6 s on 16 vCPUs (AMD EPYC).", "Our DFT code, r²SCAN DFPT Γ-point phonons, permittivity and Born charges with their ground state (2 atoms, 6×6×6 k-mesh, 11×11×11 k-mesh for the density and further k-points of its own for the field's response): 11 s on 4 vCPUs (AMD EPYC).", "pydefect, finite-size charge corrections, 9 runs: 2 to 3 s each on 4 vCPUs, summing to 19 s.", "Its runs, timed or not, include those on the perfect crystal, and the semilocal search for the defect's structures."]}}